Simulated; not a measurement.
{"series": "Ir(cyclo[C(CH2)CHCHCHCH])(chd)* → Ir(chd)* + cyclo[C(CH2)CHCHCHCH]* (chd is 1,3-cyclohexadiene, C6H8), on the clean faces of conductors", "what_changes": "the face", "about": "These values are gathered from the members' own records, and the series may have further members that aren't given here. A pair of members is compared in the methods that have both. The methods disagree on it if two put it in opposite orders, each by more than any stated margin, and it's otherwise too close to tell if one is within that margin. Signs are counted likewise. A percentage is null where the mean size is within the margin. Agreement between methods doesn't show that they're right.", "quantities": [{"quantity": "the reaction's energy, in eV", "methods_and_checks": ["Plane-wave PAW DFT. rev-vdW-DF2 made the structures and vibrations, from starts that learned potentials proposed, and r²SCAN+rVV10, optB88-vdW and RPBE are single points on those structures. optB88-vdW is close kin to rev-vdW-DF2, so their agreement shows little, and RPBE has no dispersion, so it binds large fragments too weakly. A star marks what is adsorbed. Each fragment is alone in its cell on a clean face, where a film that grows is crowded and rough. Energies are electronic, with no zero-point energy unless they say so. Against 9 binding energies of H, O and small molecules on Ru, Rh and Ir, derived from measurements, the mean absolute error was 0.33 eV (29% of the mean size) in rev-vdW-DF2, 0.49 (43%) in r²SCAN+rVV10, 0.33 (29%) in optB88-vdW and 0.29 (25%) in RPBE. In rev-vdW-DF2, all of them were too strong. RPBE's error is mostly that of NH₃ and two alkanes, which it binds too weakly or not at all. In rev-vdW-DF2, 7 differences between them of over 0.2 eV (0.61 on average) were 25% off, and 100% had the right sign. So rev-vdW-DF2 missed our pass mark (0.2 eV and 25%, with differences under 50% off and 85% right in sign). Trends between faces are barely tested. No measured case had a halogen, a precursor or a large ligand, or was on Mo or a compound. In all 26 whole reactions that were checked against tabulated enthalpies (of metal halides, carbonyls and RuO₄), all four methods put the way from the gaseous precursor to the film too far uphill, by a mean 1.6 to 1.9 eV a molecule (47% to 57% of the mean size). Their spread doesn't show this error, and how it's shared among the steps is unknown."], "members": [{"member": "Ir(100)", "note": "Ir(cyclo[C(CH2)CHCHCHCH])(chd)* has a ring that lies on the slab, and holds its Ir by only one carbon, so it's well on the way to splitting.", "rev-vdW-DF2": -0.19, "r²SCAN+rVV10": -0.16, "optB88-vdW": -0.26, "RPBE": -0.8}, {"member": "Ir(111)", "note": "Ir(cyclo[C(CH2)CHCHCHCH])(chd)* has a ring that lies on the slab, and holds its Ir by only one carbon, so it's well on the way to splitting.", "rev-vdW-DF2": -0.61, "r²SCAN+rVV10": -0.7, "optB88-vdW": -0.62, "RPBE": -0.86}, {"member": "Ir(211)", "note": "Ir(cyclo[C(CH2)CHCHCHCH])(chd)* has a ring that lies on the slab, and holds its Ir by only one carbon, so it's well on the way to splitting. Ir(cyclo[C(CH2)CHCHCHCH])(chd)* has a pose 0.12 eV lower in rev-vdW-DF2 that counts as broken, though its Ir–C distance is only 2.75 Å, so its energy depends on where a bond is taken to end.", "rev-vdW-DF2": -0.75, "r²SCAN+rVV10": -0.76, "optB88-vdW": -0.82, "RPBE": -0.92}], "agreement": {"margin": 0.05, "all methods but RPBE": {"on_each_member's_sign": {"agree": 3, "disagree": 0}, "on_each_pair's_order": {"agree": 3, "disagree": 0}}, "all methods": {"on_each_member's_sign": {"agree": 3, "disagree": 0}, "on_each_pair's_order": {"agree": 3, "disagree": 0}}, "r²SCAN+rVV10 against rev-vdW-DF2": {"on_each_member's_sign": {"agree": 3, "disagree": 0}, "on_each_pair's_order": {"agree": 3, "disagree": 0}, "mean_difference": -0.0233, "mean_absolute_difference_as_percent_of_the_mean_size": 8.4, "mean_absolute_difference_in_changes_between_members_as_percent_of_their_mean_size": 21.4}, "optB88-vdW against rev-vdW-DF2": {"on_each_member's_sign": {"agree": 3, "disagree": 0}, "on_each_pair's_order": {"agree": 3, "disagree": 0}, "mean_difference": -0.05, "mean_absolute_difference_as_percent_of_the_mean_size": 9.7, "mean_absolute_difference_in_changes_between_members_as_percent_of_their_mean_size": 10.7}, "RPBE against rev-vdW-DF2": {"on_each_member's_sign": {"agree": 3, "disagree": 0}, "on_each_pair's_order": {"agree": 3, "disagree": 0}, "mean_difference": -0.343, "mean_absolute_difference_as_percent_of_the_mean_size": 66.5, "mean_absolute_difference_in_changes_between_members_as_percent_of_their_mean_size": 78.6}}}, {"quantity": "the barrier, as the rise from the reactants to the highest of them, the top and the products, in eV", "methods_and_checks": ["Plane-wave PAW DFT. rev-vdW-DF2 made the structures and vibrations, from starts that learned potentials proposed, and r²SCAN+rVV10, optB88-vdW and RPBE are single points on those structures. optB88-vdW is close kin to rev-vdW-DF2, so their agreement shows little, and RPBE has no dispersion, so it binds large fragments too weakly. A star marks what is adsorbed. Each fragment is alone in its cell on a clean face, where a film that grows is crowded and rough. Energies are electronic, with no zero-point energy unless they say so. Against 15 barriers of small molecules on Ru, Rh, Ir and NiAl, derived from measurements (three are those of functionals that match molecular beams, one of them RPBE), the mean absolute error was 0.41 eV (46% of the mean size) in rev-vdW-DF2, 0.50 (55%) in r²SCAN+rVV10, 0.35 (39%) in optB88-vdW and 0.16 (18%) in RPBE. On average rev-vdW-DF2 put the 7 from the gas 0.56 eV (77%) too low, the 5 splittings on the surface 0.29 eV (31%) too low and the 3 recombinations 0.28 eV (22%) too high. In rev-vdW-DF2, 29 differences between them of over 0.2 eV (0.87 on average) were 58% off, and 86% had the right sign. So rev-vdW-DF2 missed our pass mark (0.2 eV and 25%, with differences under 50% off and 85% right in sign). RPBE met it. Trends between faces are barely tested. No measured case had a halogen, a precursor or a large ligand, or was on Mo or a silicide. In all 26 whole reactions that were checked against tabulated enthalpies (of metal halides, carbonyls and RuO₄), all four methods put the way from the gaseous precursor to the film too far uphill, by a mean 1.6 to 1.9 eV a molecule (47% to 57% of the mean size). Their spread doesn't show this error, and how it's shared among the steps is unknown."], "members": [{"member": "Ir(100)", "note": "Ir(cyclo[C(CH2)CHCHCHCH])(chd)* has a ring that lies on the slab, and holds its Ir by only one carbon, so it's well on the way to splitting. ", "r²SCAN+rVV10": 1.19, "optB88-vdW": 1.22, "RPBE": 1.32}, {"member": "Ir(111)", "note": "Ir(cyclo[C(CH2)CHCHCHCH])(chd)* has a ring that lies on the slab, and holds its Ir by only one carbon, so it's well on the way to splitting.", "rev-vdW-DF2": 0.34, "r²SCAN+rVV10": 0.35, "optB88-vdW": 0.33, "RPBE": 0.28}, {"member": "Ir(211)", "note": "The Ir–C distance is already 2.74 Å in the minimum before this saddle, which is past what counts as a bond. Ir(cyclo[C(CH2)CHCHCHCH])(chd)* has a ring that lies on the slab, and holds its Ir by only one carbon, so it's well on the way to splitting. Ir(cyclo[C(CH2)CHCHCHCH])(chd)* has a pose 0.12 eV lower in rev-vdW-DF2 that counts as broken, though its Ir–C distance is only 2.75 Å, so its energy depends on where a bond is taken to end.", "r²SCAN+rVV10": 0.17, "optB88-vdW": 0.12, "RPBE": 0.1}]}]}